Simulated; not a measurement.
{"formula": "Tb2Os3Si5", "space_group": "P4/mnc", "property": "Bader charges", "method": {"name": "r²SCAN, with Bader's analysis of the density", "program": "our DFT code", "known_error": "In our tests on ten compounds of lanthanides with 4f in the core, our DFT code's charge on the lanthanide was 0.03 to 0.08 e higher than VASP's, and no other element's differed by more."}, "notes": ["Sites are numbered by element in the order of the structure's list, and are given only where an element's atoms differ by 0.05 e or more.", "A Bader charge is not an oxidation state: in a salt it's usually smaller, and in an alloy it also counts how the atoms share the space.", "Our own script averages the atoms' charges, and gives any maximum of the density on a bond between two like atoms of a non-metal or metalloid to those atoms.", "Electrons between the atoms, as in an electride, count as an atom's unless the density has a maximum there.", "The values leave out spin–orbit coupling.", "The remaining notes are on the crystal's structure and ground state.", "Tb is calculated as trivalent, with its 4f electrons held in the core, so their moment and levels are left out. Its PAW file is pslibrary's, regenerated with an added f projector that was set by agreement with VASP.", "The ground state's values with spin–orbit coupling are our DFT code's without it, plus the changes that VASP finds in r²SCAN, since our DFT code can't add it with our PAW files that hold 4f electrons in the core."], "caution": "The crystal's structure or ground state is in some doubt; see the notes after the results.", "values": {"mean_charges_e": {"Tb": 1.57, "Os": -1.48, "Si": 0.26}, "charges_of_unlike_sites_e": {"Os1": -1.61, "Os2": -1.41, "Si1": -0.04, "Si2": 0.07, "Si3": 0.59}, "mean_basin_volumes_Å3": {"Tb": 15.9, "Os": 20.7, "Si": 13.7}}, "structure": {"cell": {"a": 10.698, "c": 5.679}, "sites": [["Tb", "8h", 0.0715, 0.2356, 0], ["Os", "4d", 0, 0.5, 0.25], ["Os", "8h", 0.3539, 0.6262, 0], ["Si", "4e", 0, 0, 0.2598], ["Si", "8g", 0.1727, 0.6727, 0.25], ["Si", "8h", 0.1795, 0.4752, 0]], "relaxed_in": "r²SCAN", "starting_structure": "a calculated one from the Materials Project"}, "ground_state": {"method": "r²SCAN", "program": "our DFT code", "energy_above_hull_meV_per_atom": 0, "magnetic_order_without_4f_moments": "none"}, "notes_on_the_results": {"notes": ["The remaining notes are on the crystal's structure and ground state.", "Learned potentials relaxed some other structures of this formula and put them higher, and DFT didn't calculate them, so one may still be lower."]}, "run_times": {"this_property": ["Our DFT code, r²SCAN single point with Bader charges (40 atoms, 160 k-points): 82 s on 16 vCPUs (AMD EPYC)."]}}